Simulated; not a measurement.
{"formula": "La5Zn2Sn", "space_group": "I4/mcm", "property": "surface energy and work function", "of": {"face": "(0 0 1)", "terminations": ["Sn, with 2 La at 1.39 Å beneath it as cut", "2 La, with LaZn2 at 1.93 Å beneath it as cut"]}, "method": {"name": "r²SCAN on a slab", "program": "dft", "known_error": "In our r²SCAN tests on four faces of Fe and Ni, work functions were 0.25 to 1.0 eV too low, and Fe's mean surface energy matched measurement; other magnets' are untested."}, "notes": ["Those differ slightly, which adds to the error of any difference between the runs, and can by itself fail a check.", "The slab was started in the crystal's magnetic order, and no other was tried at the face.", "The surface stress is rough: in our test on one face of a metal, it went from 0.8 to 1.9 N/m with the mesh and the thickness.", "The cut breaks 16.1 La–La (3.59 to 3.89 Å) and 13.4 La–Sn (3.33 to 3.54 Å) bonds per nm², for the two new faces together.", "The slab's two sides differ, so its energy and stress are their means, and any pair of numbers is in the order of the terminations.", "The slab is bare and stoichiometric. A learned potential (PET-OMat) chose its cut and starting positions, from which r²SCAN relaxed it, with its middle held. A reconstruction may have been missed, and no other thickness was tried.", "The values leave out spin–orbit coupling.", "The remaining notes are on the crystal's structure and ground state.", "r²SCAN can give a metal moments that are too large, or that the real one lacks, and can choose the wrong order."], "caution": "The crystal's structure or ground state is in some doubt; see the notes after the results.", "structure": {"cell": {"a": 8.634, "c": 13.303}, "sites": [["La", "4c", 0, 0, 0], ["La", "16l", 0.1572, 0.6572, 0.3548], ["Zn", "8h", 0.1377, 0.6377, 0], ["Sn", "4a", 0, 0, 0.25]], "relaxed_in": "r²SCAN", "starting_structure": "a measured one from the Crystallography Open Database", "slab": {"atoms": 32, "thickness_A": 13.3, "surface_cell": {"a": 8.63, "b": 8.63, "gamma": 90.0}}}, "values": {"mean_surface_energy_J_per_m2": 0.89, "work_function_eV": [4.13, 2.65], "mean_tensile_surface_stress_averaged_over_directions_N_per_m": 0.7, "outer_atoms_move_out_from_slab_middle_A": [{"Sn": -0.21}, {"La": -0.14}]}, "ground_state": {"method": "r²SCAN", "program": "dft", "energy_above_hull_meV_per_atom": 11, "magnetic_order": "ferromagnetic"}, "notes_on_the_results": {"notes": ["Another cut of this face gives 0.85 J/m².", "The remaining notes are on the crystal's structure and ground state.", "Its cell's c ends 7% shorter than in the measured structure from which it began, which is beyond the usual error."]}, "run_times": {"this_property": ["The learned potential PET-OMat, first guess at the structure, which DFT may not use (16 atoms): 8 s on 4 vCPUs (Intel Xeon).", "The learned potential PET-OMat, screening and relaxations of candidate slabs, 4 runs (at most 96 atoms): from 58 s (1 face) to 3.8 min (13 faces) on 16 vCPUs, summing to 8.7 min.", "r²SCAN relaxation in a fixed cell, 3 runs (spin-polarised, cell with vacuum): from 2.6 min (32 atoms, 25 k-points, 5 steps) to 9.1 min (48 atoms, 15 k-points, 4 steps) on 16 vCPUs, summing to 19 min.", "r²SCAN relaxation in a fixed cell, 2 runs (64 atoms, 15 k-points, spin-polarised, cell with vacuum, 7 steps): 19 to 22 min each on 32 vCPUs (AMD EPYC).", "r²SCAN single point, 3 runs (spin-polarised): from 2.8 min (32 atoms, 49 k-points, cell with vacuum) to 11 min (48 atoms, 35 k-points, cell with vacuum) on 16 vCPUs (AMD EPYC), summing to 19 min.", "r²SCAN single point, 2 runs (spin-polarised): 7.4 min (32 atoms, 252 k-points) and 13 min (64 atoms, 28 k-points, cell with vacuum) on 32 vCPUs (AMD EPYC).", "r²SCAN single point, 2 runs (16 atoms, 560 k-points, spin-polarised): 47 to 56 min each on 16 vCPUs (AMD EPYC).", "r²SCAN relaxation in a fixed cell, 2 runs (64 atoms, spin-polarised, cell with vacuum): 20 min (15 k-points, 6 steps) and 27 min (12 k-points, 7 steps) on 16 vCPUs (AMD EPYC).", "r²SCAN single point, 4 runs (spin-polarised): from 8.8 min (32 atoms, 216 k-points) to 23 min (64 atoms, 24 k-points, cell with vacuum) on 16 vCPUs (AMD EPYC), summing to 60 min.", "Together these used 101 vCPU-hours.", "These runs were for 5 cuts of its faces together."]}}